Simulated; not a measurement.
{"formula": "ZnTe", "space_group": "P6_3mc", "property": "self-trapping of a carrier as a small polaron", "of": {"carrier": "electron"}, "method": {"name": "r²SCAN+rVV10 supercell at one k-point, searched from several distortions in PBEsol, with the carrier's self-interaction avoided by taking its energy from an orbital of the distorted, neutral cell and its forces from a run with a twentieth of it", "program": "VASP 6.6.1, with our DFT code for the permittivities", "known_error": "In 34 cases in oxides and halides, of which only three were free holes, it agreed with measurement on whether a carrier traps itself."}, "notes": ["A starting distortion around a single atom was calculated for Zn, and for no other element. A lower state may have been missed, since the starting structures covered three of the four sites of Zn.", "Only a few of the crystal's bonds and sites were distorted, so a trap elsewhere isn't ruled out.", "The values leave out spin–orbit coupling.", "The remaining notes are on the crystal's structure and ground state.", "A crystal with this formula and space group has been made, but this one began from another, predicted structure, and needn't have the same arrangement of atoms.", "The gap in r²SCAN+rVV10 is typically 20 to 30% too narrow, by our tests.", "With spin–orbit coupling a gap in r²SCAN+rVV10 is usually too narrow, so it needn't be nearer the real one than the gap without."], "caution": "Some of these results are doubtful; see the notes after them.", "values": {"trapping_energy_eV": 0.0}, "structure": {"cell": {"a": 4.297, "c": 28.127}, "sites": [["Zn", "2a", 0, 0, 0], ["Zn", "2b", "1/3", "2/3", 0.1248], ["Zn", "2b", "1/3", "2/3", 0.3752], ["Zn", "2b", "1/3", "2/3", 0.7499], ["Te", "2a", 0, 0, 0.0936], ["Te", "2b", "1/3", "2/3", 0.2184], ["Te", "2b", "1/3", "2/3", 0.4687], ["Te", "2b", "1/3", "2/3", 0.8438]], "relaxed_in": "r²SCAN+rVV10", "starting_structure": "a guess, made by putting other elements into another crystal's structure, and relaxing or resizing it with learned potentials"}, "ground_state": {"method": "r²SCAN+rVV10", "program": "our DFT code", "energy_above_hull_meV_per_atom": 0, "magnetic_order": "none"}, "notes_on_the_results": {"notes": ["The supercell has 112 atoms, and its images lie 11.4 Å apart. In that cell, at one mean-value k-point, away from Γ, VASP relaxed four starting distortions with PBEsol, in which none bound the electron, and then the likeliest of them with r²SCAN+rVV10. In r²SCAN+rVV10, at that k-point, the undistorted cell's lowest empty orbital is 64% on Zn and 36% on Te, counting only what lies within spheres about the atoms, which would miss much of it if it is s-like.", "No self-trapped electron was found. From the likeliest starting structure it spread too far to count as localised in both functionals, even when the forces that it exerts on the atoms were artificially increased. So the trapping energy is given as 0. A large polaron, wider than the cell, isn't ruled out.", "Another form of this crystal is 1 meV per atom lower, so this one may be unstable to a distortion that this supercell can't hold."]}, "run_times": {"this_property": ["Our DFT code, r²SCAN single point, 2 runs (16 atoms): 14 s (27 k-points) and 42 s (162 k-points) on 4 vCPUs (AMD EPYC).", "Our DFT code, r²SCAN single point with band energies (16 atoms, 27 k-points, bands at 32 k-points): 18 s on 16 vCPUs (AMD EPYC).", "Our DFT code, r²SCAN single point with band energies (16 atoms, 27 k-points, bands at 3 k-points): 12 s on 4 vCPUs (AMD EPYC).", "Our DFT code, r²SCAN DFPT Γ-point phonons, permittivity and Born charges with their ground state (16 atoms, 49 k-points, 200-point k-mesh for the density and further k-points of its own for the field's response): 2.6 min on 16 vCPUs (Intel Xeon).", "pydefect, finite-size charge corrections: 5 s on 4 vCPUs (AMD EPYC)."]}}